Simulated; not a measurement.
{"formula": "RuIrGa2", "space_group": "P4/mmm", "property": "Bader charges", "method": {"name": "r²SCAN, with Bader's analysis of the density", "program": "our DFT code", "known_error": "In our tests on over 100 crystals, our DFT code's and VASP's mean charges of an element differed by 0.01 e in the median, and by about 0.3 e at most, in perchlorates, where our DFT code's match a calculation with all the electrons."}, "notes": ["A Bader charge is not an oxidation state: in a salt it's usually smaller, and in an alloy it also counts how the atoms share the space.", "Our own script averages the atoms' charges, and gives any maximum of the density on a bond between two like atoms of a non-metal or metalloid to those atoms.", "Electrons between the atoms, as in an electride, count as an atom's unless the density has a maximum there.", "The values leave out spin–orbit coupling."], "structure": {"cell": {"a": 3.005, "c": 6.025}, "sites": [["Ru", "1a", 0, 0, 0], ["Ir", "1b", 0, 0, 0.5], ["Ga", "2h", 0.5, 0.5, 0.2422]], "relaxed_in": "r²SCAN", "starting_structure": "a calculated one from the Open Quantum Materials Database"}, "values": {"mean_charges_e": {"Ru": -0.58, "Ir": -0.91, "Ga": 0.75}, "mean_basin_volumes_Å3": {"Ru": 15.9, "Ir": 18.2, "Ga": 10.2}}, "ground_state": {"method": "r²SCAN", "program": "our DFT code", "energy_above_hull_meV_per_atom": 27, "magnetic_order": "none"}, "notes_on_the_results": {"notes": ["The remaining notes are on the crystal's structure and ground state.", "The crystal lies 27 meV per atom above another structure of this formula, one from the Materials Project in space group Fm-3m."]}, "run_times": {"this_property": ["Our DFT code, r²SCAN single point with Bader charges (4 atoms, 3,872 k-points): 29 s on 4 vCPUs (Intel Xeon)."]}}